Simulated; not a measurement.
{"formula": "CsHgZnCl5", "space_group": "C2/c", "property": "relaxed structure and formation energy", "method": {"name": "r²SCAN+rVV10", "program": "dft"}, "notes": ["A learned potential took the relaxation's first steps, and DFT finished it. No distortion of lower symmetry was looked for, except any that an order of spins or orbitals brings, so the crystal may be unstable against one.", "The values with spin–orbit coupling rest on a further run, with no atom moved. All the others leave it out.", "The hull is built from a list of measured and predicted phases of these elements, in the same method. Most of those were relaxed by a learned potential and then loosely by DFT, which in a few left the potential's cell as it was.", "A label such as Cl1 counts that element's sites, in the structure's order.", "The formation energy is relative to bcc Cs, solid Hg, hcp Zn and Cl₂ molecules.", "Our list of phases has no other structure of this formula, so none was compared.", "The gap of a halide in r²SCAN+rVV10 is typically 25 to 35% too narrow, by our tests."], "structure": {"cell": {"a": 9.008, "b": 12.341, "c": 9.069, "beta": 111.83}, "sites": [["Cs", "4e", 0, 0.3589, 0.25], ["Hg", "4a", 0, 0, 0], ["Zn", "4e", 0, 0.6918, 0.25], ["Cl", "4e", 0, 0.0809, 0.25], ["Cl", "8f", 0.1112, 0.2041, 0.6125], ["Cl", "8f", 0.1842, 0.4108, 0.9402]], "relaxed_in": "r²SCAN+rVV10", "before_relaxation": {"source": "a calculated one from the Alexandria database", "space_group": "C2/c", "cell": {"a": 9.302, "b": 12.495, "c": 9.371, "beta": 111.44}, "sites": [["Cs", "4e", 0, 0.357, 0.25], ["Hg", "4a", 0, 0, 0], ["Zn", "4e", 0, 0.6937, 0.25], ["Cl", "4e", 0, 0.0771, 0.25], ["Cl", "8f", 0.1079, 0.1998, 0.6124], ["Cl", "8f", 0.1808, 0.4103, 0.9286]]}}, "values": {"formation_energy_eV_per_atom": -1.447, "energy_above_hull_meV_per_atom": 38, "cohesive_energy_eV_per_atom": 2.67, "band_gap_eV": 2.4, "gap_is_direct": false, "least_direct_gap_eV": 2.5, "density_g_per_cm3": 4.09, "volume_Å3_per_atom": 29.25, "magnetic_order": "none", "formation_energy_with_spin_orbit_eV_per_atom": -1.443, "band_gap_with_spin_orbit_eV": 2.36, "least_direct_gap_with_spin_orbit_eV": 2.46, "dimensions_of_bonding": 3, "is_polar": false, "nearest_neighbours_Å": {"Zn–Cl": 2.27, "Hg–Cl": 2.48, "Cs–Cl": 3.34}, "neighbours": {"Cs": "9 Cl at 3.34 to 3.81 Å", "Hg": "6 Cl (2 at 2.48, 2 at 2.76 and 2 at 2.91 Å)", "Zn": "4 Cl (2 at 2.27 and 2 at 2.28 Å) [ZnCl₄ tetrahedron, angles 104 to 113°]", "Cl1": "2 Hg at 2.48 Å (132° apart) and 1 Cs at 3.43 Å", "Cl2": "1 Zn at 2.27 Å, 1 Hg at 2.76 Å (Zn–Cl–Hg 123°) and 2 Cs at 3.34 and 3.61 Å", "Cl3": "1 Zn at 2.28 Å, 1 Hg at 2.91 Å (Zn–Cl–Hg 138°) and 2 Cs at 3.42 and 3.81 Å"}, "lowest_mixture_of_other_formulas": [{"formula": "CsHg5Cl11", "space_group": "C2/m", "share_of_atoms": 0.425, "formation_energy_eV_per_atom": -1.046, "structure_is_from": "the Materials Project"}, {"formula": "CsZnCl3", "space_group": "Pnma", "share_of_atoms": 0.375, "formation_energy_eV_per_atom": -1.867, "structure_is_from": "our own calculations"}, {"formula": "CsZn2Cl5", "space_group": "P31m", "share_of_atoms": 0.2, "formation_energy_eV_per_atom": -1.703, "structure_is_from": "our own calculations"}], "energy_above_that_mixture_meV_per_atom": 38}, "notes_on_the_results": {"notes": ["Through its 6 Cl, Hg shares corners with 2 Hg (Hg–Cl–Hg 132°) and 4 Zn. Through its 4 Cl, Zn shares corners with 4 Hg. That count leaves out Cs.", "No moments survive from a start with parallel spins.", "The band gap is indirect, from the zone-boundary point k = (0, 1, 0) to Γ. The least direct gap lies at Γ. Here k is in the reciprocal axes of the conventional cell."], "on_the_method": {"known_error": "On compounds with a large volume per atom in our tests, it missed measured formation enthalpies by 0.06 eV per atom and volumes by 1.7% on average. Its competing phases and elements may have used any of our builds. Put on one zero, their energies agreed within 0.13 meV per atom in nine of ten, but about one magnetic run in fifty ended in another state."}}, "run_times": {"relaxation_and_ground_state": ["The learned potential PET-MAD, first guess at the structure, which DFT may not use (16 atoms): 11 s on 4 vCPUs (Intel Xeon).", "r²SCAN+rVV10 single point, 2 runs (16 atoms): 9 s (84 k-points) and 11 s (3×3×3 k-mesh, spin-polarised) on 16 vCPUs (Intel Xeon).", "r²SCAN+rVV10 single point (16 atoms, 16 k-points): 12 s on 4 vCPUs (Intel Xeon).", "r²SCAN+rVV10 relaxation (16 atoms, 3×3×3 k-mesh, 6 steps): 12 s on 16 vCPUs (Intel Xeon).", "r²SCAN+rVV10 single point with band energies, 2 runs (16 atoms, 3×3×3 k-mesh): 11 s (bands at 29 k-points) and 12 s (bands at 56 k-points) on 16 vCPUs (Intel Xeon).", "r²SCAN+rVV10+SOC single point with band energies (16 atoms, 16 k-points, bands at 11 k-points): 22 s on 16 vCPUs (Intel Xeon).", "Together these used 22 vCPU-minutes."]}}